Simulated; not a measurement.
{"formula": "Sr2YFe3O8", "space_group": "P4/mmm", "property": "relaxed structure and formation energy", "method": {"name": "r²SCAN+U (U = 2.5 eV on Fe)", "program": "dft", "known_error": "On oxides and halides with a U in our tests, it missed measured formation enthalpies by 0.03 eV per atom and volumes by 1% on average. Its competing phases and elements may have used any of our builds. Put on one zero, their energies agreed within 0.13 meV per atom in nine of ten, but about one magnetic run in fifty ended in another state."}, "notes": ["A learned potential took the relaxation's first steps, and DFT finished it. No distortion of lower symmetry was looked for, except any that an order of spins or orbitals brings, so the crystal may be unstable against one.", "The hull is built from a list of measured and predicted phases of these elements, in the same method. Most of those were relaxed by a learned potential and then loosely by DFT, which in a few left the potential's cell as it was.", "The energies of the metals with a U, and of O₂, F₂ and Cl₂, each have a shift that is fitted to measured formation enthalpies.", "A label such as Fe1 counts that element's sites, in the structure's order.", "The formation energy is relative to fcc Sr (ferromagnetic in r²SCAN, unlike the real metal; the moments lower that metal by about 8 meV per Sr atom), hcp Y (ferromagnetic in r²SCAN, unlike the real metal; the moments lower that metal by about 40 meV per Y atom), Fe's fitted energy and O₂'s fitted energy.", "Our list of phases has no other structure of this formula, so none was compared.", "Its gap is called direct or indirect in the zone of the magnetic cell, which is twice as large as the crystal's primitive cell and folds its bands.", "In our tests on oxides, the gap in r²SCAN with a U missed measured ones by 0.5 eV on average, and was about as often too wide as too narrow.", "r²SCAN+U can choose the wrong magnetic order, or give one to a crystal that really has none."], "structure": {"cell": {"a": 3.862, "c": 11.723}, "sites": [["Sr", "2g", 0, 0, 0.3482], ["Y", "1a", 0, 0, 0], ["Fe", "1d", 0.5, 0.5, 0.5], ["Fe", "2h", 0.5, 0.5, 0.163], ["O", "2e", 0, 0.5, 0.5], ["O", "2h", 0.5, 0.5, 0.3199], ["O", "4i", 0, 0.5, 0.119]], "relaxed_in": "r²SCAN+U (U = 2.5 eV on Fe)", "before_relaxation": {"source": "a calculated one from the Materials Project", "space_group": "P4/mmm", "cell": {"a": 3.909, "c": 11.949}, "sites": [["Sr", "2g", 0, 0, 0.3487], ["Y", "1a", 0, 0, 0], ["Fe", "1d", 0.5, 0.5, 0.5], ["Fe", "2h", 0.5, 0.5, 0.164], ["O", "2e", 0, 0.5, 0.5], ["O", "2h", 0.5, 0.5, 0.3199], ["O", "4i", 0, 0.5, 0.1179]]}}, "values": {"formation_energy_eV_per_atom": -2.584, "energy_above_hull_meV_per_atom": 0, "band_gap_eV": 1.55, "gap_is_direct": false, "least_direct_gap_eV": 1.8, "density_g_per_cm3": 5.31, "volume_Å3_per_atom": 12.49, "magnetic_order": "antiferromagnetic", "kind_of_order_is_decided_in_this_method": true, "net_moment_μB_per_formula_unit": 0.0, "dimensions_of_bonding": 3, "is_polar": false, "nearest_neighbours_Å": {"Fe–O": 1.84, "Y–O": 2.38, "Sr–O": 2.63}, "neighbours": {"Sr": "12 O (4 at 2.63, 4 at 2.75 and 4 at 3.31 Å) and 4 Fe at 3.26 Å [SrO₁₂ cuboctahedron]", "Y": "8 O at 2.38 Å [YO₈ cube]", "Fe1": "6 O (4 at 1.93 and 2 at 2.11 Å) [FeO₆ octahedron]", "Fe2": "5 O (1 at 1.84 and 4 at 2.00 Å) [FeO₅ square pyramid]", "O1": "2 Fe at 1.93 Å (180° apart) and 4 Sr at 2.63 Å", "O2": "2 Fe at 1.84 and 2.11 Å (180° apart) and 4 Sr at 2.75 Å", "O3": "2 Fe at 2.00 Å (150° apart), 2 Y at 2.38 Å and 2 Sr at 3.31 Å"}, "shortest_distances_of_other_pairs_Å": {"Y–Fe": 3.33, "Sr–Sr": 3.56, "Fe–Fe": 3.82, "Y–Y": 3.86}, "lowest_mixture_of_other_formulas": [{"formula": "Sr2Fe2O5", "space_group": "Ima2", "share_of_atoms": 0.643, "formation_energy_eV_per_atom": -2.415}, {"formula": "YFeO3", "space_group": "Pnma", "share_of_atoms": 0.357, "formation_energy_eV_per_atom": -2.871, "structure_is_from": "the Materials Project"}], "energy_above_that_mixture_meV_per_atom": -6}, "measured": ["Measured: volume 12.52 Å³/atom (diffraction)."], "notes_on_the_results": {"notes": ["Through its 12 O, Sr shares faces with 5 Sr, 1 Y and 8 Fe, and corners with 8 Sr and 4 Y. Through its 8 O, Y shares faces with 2 Sr, edges with 4 Y and 8 Fe, and corners with 8 Sr. Through its 6 O, Fe1 shares faces with 8 Sr, and corners with 6 Fe (Fe–O–Fe 180°). Through its 5 O, Fe2 shares faces with 4 Sr, edges with 4 Y, and corners with 5 Fe (Fe–O–Fe 150 to 180°).", "The relaxed crystal is itself among the listed phases, one from the Materials Project, and the Materials Project or the COD lists a sample in its space group.", "Occupations of the d shells' natural orbitals, out of 1 for each spin, with U = 2.5 eV on Fe: Fe1, majority 1.00 × 3, 0.98 × 2 and minority 0.31, 0.25, 0.12, 0.10 × 2; Fe2, majority 1.00 × 3, 0.98 × 2 and minority 0.26 × 2, 0.16 × 2, 0.09."]}, "run_times": {"relaxation_and_ground_state": ["r²SCAN+U single point, 12 runs (spin-polarised): from 10 s (14 atoms, 50 k-points) to 69 s (28 atoms, 64 k-points, light settings) on 4 vCPUs (AMD EPYC), summing to 6.5 min.", "r²SCAN+U single point, 6 runs (spin-polarised): from 14 s (28 atoms, 64 k-points, light settings) to 26 s (28 atoms, 147 k-points) on 16 vCPUs (AMD EPYC), summing to 1.9 min.", "r²SCAN+U search for the lowest filling of the orbitals (14 atoms, 16 k-points, spin-polarised, light settings): 23 s on 4 vCPUs (AMD EPYC).", "r²SCAN+U relaxation, 2 runs (spin-polarised): 19 s (14 atoms, 200 k-points, 6 steps) and 24 s (28 atoms, 25 k-points, 7 steps) on 16 vCPUs (AMD EPYC).", "r²SCAN+U single point (14 atoms, 128 k-points, light settings): 41 s on 4 vCPUs (AMD EPYC).", "r²SCAN+U single point with band energies, 2 runs (28 atoms, 147 k-points, spin-polarised): 26 s (bands at 17 k-points) and 35 s (bands at 33 k-points) on 16 vCPUs (AMD EPYC).", "Together these used 88 vCPU-minutes."]}}